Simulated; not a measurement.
{"subject": "A step of wet etching: the Si–Si bond of Si(OH)–Si under the dimer of a nine-atom cage cut from Si(100) and capped with H, attacked in water by F⁻, with 3 further water molecules", "context": "The cluster is a free molecule that stands for one site of silicon, with no lattice to hold it. The etchant is met in ammonium fluoride and buffered HF. Clusters and etchants are crossed systematically, so this needn't be a workable etch, and one step's rate isn't a film's etch rate.", "cluster_smiles": "O[Si:1]12[SiH2][SiH]3[SiH2][SiH]1[SiH2][SiH]([SiH2]3)[SiH2:2]2", "etchant_smiles": "[F-:3]", "numbered_atoms": "1 is the centre, 2 leaves it, and 3 or an atom like it attacks. Protons on N, O, S and halogens are free to move, so the names are of the starting forms.", "total_charge": -1, "method": {"search": "A learned potential (OrbMol-v2), with a correction for the solvent that we fitted to DFT, searched at random for the complexes, intermediates and saddles, with protons passing directly or by way of the other molecules. It kept only paths on which the named etchant breaks the named bond, though a water may bind the centre too, and which leave the cluster's other bonds whole. So an attack by another of the molecules, on another bond or on a capping group may be faster. Most of that search ran on a quicker network that we taught to copy the potential, which then refined the lowest. All structures are closed shells, so no path by way of radicals, or of the solid's own electrons and holes, was searched.", "structures_and_vibrations": "B3LYP-D4 in PySCF, in a C-PCM continuum of water with SMD's radii (but at least 2 Å for metals), then converged the lowest candidates, followed each saddle downhill to both its ends by relaxations in short steps, and gave the vibrations, by differences of its forces. Its basis is def2-SVP on H to F, and def2-TZVP on heavier atoms without the main groups' f functions, with diffuse functions on N, chalcogens and halogens. Every structure, vibration and energy here is from DFT or beyond. ", "energies": "Final energies are single points by PySCF, in the def2-TZVPD basis with density fitting, in SMD's continuum of water at 25 °C, with SMD18's radii for Br and I and at least 2 Å for each metal. Elements past Kr have def2's scalar-relativistic core potentials, and there is no other relativity, no spin–orbit coupling and no counterpoise correction. The second continuum is C-PCM, with 1.2 times the van der Waals radii (1.32 Å for H, and at least 2.4 Å for metals) and no surface tensions. The values in a vacuum are on the same structures. There most ions with two or more negative charges don't bind their last electrons, which only the basis holds in. CCSD(T) is a composite estimate of its basis limit in a vacuum, with ωB97M-V's solvation energy added: Hartree–Fock in quadruple zeta, MP2's correlation extrapolated from triple and quadruple zeta (both by PySCF), and Psi4's DLPNO-CCSD(T) less its local MP2 in triple zeta, with its normal cut-offs, but for a tight one on pairs and looser ones on triples. The bases are jun-cc-pV(n+d)Z for H, B to F and Al to Cl, cc-pwCVnZ for the d block, and aug-cc-pwCVnZ less its highest diffuse shell for the heavier p block, with core potentials from Cu on. The d block's outer cores and the heavier p block's d shells are correlated, and other cores are frozen. On 14 small reactions of ours, the local approximation was 0.014 eV (0.6% of their mean size) from canonical CCSD(T) on average, and at most 0.04 eV (3%), and bound every complex a little too weakly. ωB97M-V was repeated in def2-QZVPPD, as a check of the basis. Psi4 repeated ωB97M-V as a second code, with PCMSolver's IEF-PCM on the same spheres, in the median of five tilings. It began from PySCF's orbitals in a small basis, and took from PySCF SMD's surface tensions and any core potentials' integrals.", "charges_and_bond_orders": "Charges, Wiberg's bond orders (both in intrinsic atomic orbitals) and frontier levels are ωB97M-V's in SMD. Atoms are numbered by their lines in that point's own structure, and angles are in degrees.", "free_energies": "A free energy adds to each method's energy the zero-point and thermal terms of a rigid rotor and harmonic oscillator, with Grimme's free-rotor entropy for soft modes, at 1 mol/L. Each state is the lowest arrangement that was found for it, with no symmetry number or entropy of conformers, so values are for one bond. Changes of conformer and of hydrogen bonds, the moves of protons away from an intermediate's centre or within the reactants' and products' complexes, and a metal's uptake of water are all taken to be fast.", "barriers_and_rates": "The barrier is the largest rise in free energy along the path, from the separate reactants, their complex, or any intermediate that is reached before that rise's top. B3LYP-D4, with estimated thermal terms, judges which minima off the path are so reached. But where such a minimum seemed deep enough to raise the barrier, and its way in lay within about 30 kJ/mol of that top, ωB97M-V at 25 °C settles it for all methods. Every method's barrier is along the path that is lowest by ωB97M-V, which needn't be its own lowest. Rates are Eyring's, with no tunnelling or recrossing. The continuum is that of pure water at 25 °C at every temperature, which is a rough stand-in for a hot or concentrated bath, and its own entropy is counted in the energy. Bringing molecules together costs a gas's entropy here, so a barrier from the separate reactants probably grows too fast with temperature, by roughly 15 kJ/mol in 100 K, and these rates give no reliable activation energy."}, "known_errors": "These calculations missed their check against measurements, in every method. On 31 measured rates of molecules in water, ωB97M-V's barriers are 13 kJ/mol (17%) off on average, which is over a hundredfold in rate. It orders 49 of 53 clearly different pairs of molecules' rates rightly, but its differences are about as far off as the measured ones are large. Against 19 etch rates of Si, Ge and their compounds, each taken as one site's barrier, it's 27 kJ/mol (30%) off, and orders only 16 of 21 clear pairs rightly, so it doesn't predict selectivities. Its 22 activation energies are 30 kJ/mol (51%) too low on average. No molecule tested an oxidation, fluoride's attack on Si, or any bond of Si or Ge but Si–O, and nothing tested HfO₂, ZrO₂, a low-k film or any III–V compound but AlN. For Si–Si and Si–H bonds, ωB97M-V's barriers are 4 kJ/mol (5%) off on average against five etch rates of silicon, in baths with no oxidant. In our own tests, three new searches in place of the one, with an earlier and less thorough way of following them up, moved 102 barriers by 4 kJ/mol (6%) on average, 13 of them by over 10, and by at most 26. Converging and vibrating the structures again in a triple-zeta basis on every atom moved 21 smaller cases' barriers by 1.2 kJ/mol (1.4%) on average, and by at most 4. The forces leave out the grid's response. Adding it, on a finer grid, moved 34 structures' free energies by 0.3 kJ/mol on average (0.4% of a typical barrier), and by at most 3.", "separate_reactants": {"about": "The zero of every level is the cluster alone at 1 mol/L, and the etchant together with its waters at 1 mol/L, each in the continuum.", "cluster": {"centre": "Si2", "centre's_charge": 0.56, "centre's_neighbours": [{"atoms": "Si2–Si10", "group": "SiH₂(Si), which leaves", "length_ang": 2.359, "bond_order": 0.94, "charge": 0.19}, {"atoms": "Si2–O1", "group": "OH", "length_ang": 1.675, "bond_order": 0.75, "charge": -0.89, "hydrogen_bonds_accepted": 0, "angle_from_the_leaving_atom": 116}, {"atoms": "Si2–Si3", "group": "SiH₂(Si)", "length_ang": 2.351, "bond_order": 0.97, "charge": 0.21, "angle_from_the_leaving_atom": 105}, {"atoms": "Si2–Si8", "group": "SiH(Si)(Si)", "length_ang": 2.385, "bond_order": 0.92, "charge": -0.01, "angle_from_the_leaving_atom": 104}], "highest_filled_eV": -8.771, "lowest_empty_eV": 0.024}, "etchant_with_its_waters": {"molecules": "F⁻ + 3 H₂O", "highest_filled_eV": -11.043, "imaginary_modes_counted_as_real_per_cm": ["44i"]}}, "mechanism": "associative: the centre takes a new group, and the bond breaks afterwards", "lowest_path_found": [{"point": "the reactants' complex", "molecules": "Si₉H₁₄O + F⁻ + 3 H₂O", "free_energy_at_25_C_kJ_per_mol": {"ωB97M-V": 17.5, "PBE0-D3(BJ)": 15.8, "r²SCAN-D4": 11.4, "LC-ωPBE-D3(BJ)": 20.4, "ωB97M-V in C-PCM": 18.1}, "energy_without_thermal_terms_by_ωB97M-V_kJ_per_mol": -51.9, "centre": "Si2", "centre's_charge": 0.56, "centre's_neighbours": [{"atoms": "Si2–Si10", "group": "SiH₂(Si), which leaves", "length_ang": 2.356, "bond_order": 0.96, "charge": 0.2}, {"atoms": "Si2–O1", "group": "OH", "length_ang": 1.659, "bond_order": 0.78, "charge": -0.91, "hydrogen_bonds_accepted": 1, "angle_from_the_leaving_atom": 111}, {"atoms": "Si2–Si3", "group": "SiH₂(Si)", "length_ang": 2.36, "bond_order": 0.94, "charge": 0.19, "angle_from_the_leaving_atom": 104}, {"atoms": "Si2–Si6", "group": "SiH(Si)(Si)", "length_ang": 2.387, "bond_order": 0.92, "charge": -0.02, "angle_from_the_leaving_atom": 104}]}, {"point": "saddle 1", "what": "Between the two ends of its descents, Si2–F11 forms.", "unstable_mode_per_cm": "81i", "that_mode_mostly_changes": ["Si2–F11"], "free_energy_at_25_C_kJ_per_mol": {"ωB97M-V": 34.0, "PBE0-D3(BJ)": 45.2, "r²SCAN-D4": 33.8, "LC-ωPBE-D3(BJ)": 49.7, "ωB97M-V in C-PCM": 30.0}, "energy_without_thermal_terms_by_ωB97M-V_kJ_per_mol": -38.4, "centre": "Si2", "centre's_charge": 0.72, "centre's_neighbours": [{"atoms": "Si2–Si10", "group": "SiH₂(Si), which leaves", "length_ang": 2.418, "bond_order": 0.85, "charge": 0.1}, {"atoms": "Si2–O1", "group": "OH", "length_ang": 1.675, "bond_order": 0.75, "charge": -0.91, "hydrogen_bonds_accepted": 0, "angle_from_the_leaving_atom": 97}, {"atoms": "Si2–Si3", "group": "SiH₂(Si)", "length_ang": 2.358, "bond_order": 0.92, "charge": 0.17, "angle_from_the_leaving_atom": 96}, {"atoms": "Si2–Si6", "group": "SiH(Si)(Si)", "length_ang": 2.377, "bond_order": 0.9, "charge": 0.0, "angle_from_the_leaving_atom": 99}, {"atoms": "Si2–F11", "group": "F", "length_ang": 2.126, "bond_order": 0.2, "charge": -0.65, "hydrogen_bonds_accepted": 2, "angle_from_the_leaving_atom": 177}]}, {"point": "intermediate 1", "what": "an adduct", "molecules": "Si₉H₁₄OF⁻ + 3 H₂O", "free_energy_at_25_C_kJ_per_mol": {"ωB97M-V": 24.3, "PBE0-D3(BJ)": 31.7, "r²SCAN-D4": 24.5, "LC-ωPBE-D3(BJ)": 39.1, "ωB97M-V in C-PCM": 19.3}, "energy_without_thermal_terms_by_ωB97M-V_kJ_per_mol": -46.4, "centre": "Si2", "centre's_charge": 0.81, "centre's_neighbours": [{"atoms": "Si2–Si10", "group": "SiH₂(Si), which leaves", "length_ang": 2.471, "bond_order": 0.78, "charge": 0.05}, {"atoms": "Si2–O1", "group": "OH", "length_ang": 1.716, "bond_order": 0.67, "charge": -0.86, "hydrogen_bonds_accepted": 1, "angle_from_the_leaving_atom": 89}, {"atoms": "Si2–Si3", "group": "SiH₂(Si)", "length_ang": 2.367, "bond_order": 0.91, "charge": 0.17, "angle_from_the_leaving_atom": 92}, {"atoms": "Si2–Si6", "group": "SiH(Si)(Si)", "length_ang": 2.389, "bond_order": 0.88, "charge": -0.03, "angle_from_the_leaving_atom": 96}, {"atoms": "Si2–F11", "group": "F", "length_ang": 1.843, "bond_order": 0.34, "charge": -0.65, "hydrogen_bonds_accepted": 1, "angle_from_the_leaving_atom": 176}]}, {"point": "saddle 2", "what": "Between the two ends of its descents, Si2–Si10 breaks.", "unstable_mode_per_cm": "63i", "that_mode_mostly_changes": ["Si2–Si10"], "free_energy_at_25_C_kJ_per_mol": {"ωB97M-V": 48.1, "PBE0-D3(BJ)": 56.8, "r²SCAN-D4": 52.8, "LC-ωPBE-D3(BJ)": 75.2, "ωB97M-V in C-PCM": 41.8}, "energy_without_thermal_terms_by_ωB97M-V_kJ_per_mol": -19.2, "centre": "Si2", "centre's_charge": 1.1, "centre's_neighbours": [{"atoms": "Si2–Si10", "group": "SiH₂(Si), which leaves", "length_ang": 3.454, "bond_order": 0.15, "charge": -0.31}, {"atoms": "Si2–O1", "group": "OH", "length_ang": 1.671, "bond_order": 0.72, "charge": -0.87, "hydrogen_bonds_accepted": 1, "angle_from_the_leaving_atom": 73}, {"atoms": "Si2–Si3", "group": "SiH₂(Si)", "length_ang": 2.362, "bond_order": 0.92, "charge": 0.17, "angle_from_the_leaving_atom": 77}, {"atoms": "Si2–Si6", "group": "SiH(Si)(Si)", "length_ang": 2.366, "bond_order": 0.91, "charge": -0.05, "angle_from_the_leaving_atom": 89}, {"atoms": "Si2–F11", "group": "F", "length_ang": 1.658, "bond_order": 0.57, "charge": -0.6, "hydrogen_bonds_accepted": 0, "angle_from_the_leaving_atom": 169}]}, {"point": "intermediate 2", "what": "an intermediate with the bond broken and a new group on the centre", "molecules": "Si₉H₁₄OF⁻ + 3 H₂O", "free_energy_at_25_C_kJ_per_mol": {"ωB97M-V": 44.2, "PBE0-D3(BJ)": 53.2, "r²SCAN-D4": 44.0, "LC-ωPBE-D3(BJ)": 71.4, "ωB97M-V in C-PCM": 36.6}, "energy_without_thermal_terms_by_ωB97M-V_kJ_per_mol": -17.9, "centre": "Si2", "centre's_charge": 1.15, "centre's_neighbours": [{"atoms": "Si2–Si10", "group": "SiH₂(Si), which leaves", "length_ang": 3.955, "bond_order": 0, "charge": -0.3}, {"atoms": "Si2–O1", "group": "OH", "length_ang": 1.656, "bond_order": 0.74, "charge": -0.87, "hydrogen_bonds_accepted": 2, "angle_from_the_leaving_atom": 52}, {"atoms": "Si2–Si3", "group": "SiH₂(Si)", "length_ang": 2.373, "bond_order": 0.92, "charge": 0.15, "angle_from_the_leaving_atom": 78}, {"atoms": "Si2–Si6", "group": "SiH(Si)(Si)", "length_ang": 2.362, "bond_order": 0.91, "charge": -0.05, "angle_from_the_leaving_atom": 94}, {"atoms": "Si2–F11", "group": "F", "length_ang": 1.638, "bond_order": 0.62, "charge": -0.58, "hydrogen_bonds_accepted": 0, "angle_from_the_leaving_atom": 152}]}, {"point": "saddle 3", "what": "Between the two ends of its descents, H30 moves from O1 to Si10.", "unstable_mode_per_cm": "926i", "that_mode_mostly_changes": ["O1–H30", "Si10–H30"], "free_energy_at_25_C_kJ_per_mol": {"ωB97M-V": 48.7, "PBE0-D3(BJ)": 52.5, "r²SCAN-D4": 37.4, "LC-ωPBE-D3(BJ)": 70.3, "ωB97M-V in C-PCM": 40.6}, "energy_without_thermal_terms_by_ωB97M-V_kJ_per_mol": -4.2, "centre": "Si2", "centre's_charge": 1.16, "centre's_neighbours": [{"atoms": "Si2–Si10", "group": "SiH₂(Si), which leaves", "length_ang": 3.914, "bond_order": 0, "charge": -0.14}, {"atoms": "Si2–O1", "group": "OH", "length_ang": 1.632, "bond_order": 0.8, "charge": -0.92, "hydrogen_bonds_accepted": 2, "angle_from_the_leaving_atom": 48}, {"atoms": "Si2–Si3", "group": "SiH₂(Si)", "length_ang": 2.378, "bond_order": 0.91, "charge": 0.14, "angle_from_the_leaving_atom": 80}, {"atoms": "Si2–Si6", "group": "SiH(Si)(Si)", "length_ang": 2.367, "bond_order": 0.9, "charge": -0.06, "angle_from_the_leaving_atom": 94}, {"atoms": "Si2–F11", "group": "F", "length_ang": 1.643, "bond_order": 0.61, "charge": -0.59, "hydrogen_bonds_accepted": 0, "angle_from_the_leaving_atom": 153}], "other_changing_bonds": [{"atoms": "O1–H30", "length_ang": 1.189, "bond_order": 0.43}, {"atoms": "Si10–H30", "length_ang": 1.891, "bond_order": 0.47}]}, {"point": "the products' complex", "molecules": "Si₉H₁₄OF⁻ + 3 H₂O", "free_energy_at_25_C_kJ_per_mol": {"ωB97M-V": -56.2, "PBE0-D3(BJ)": -36.3, "r²SCAN-D4": -55.9, "LC-ωPBE-D3(BJ)": -36.6, "ωB97M-V in C-PCM": -58.5}, "energy_without_thermal_terms_by_ωB97M-V_kJ_per_mol": -119.3, "centre": "Si2", "centre's_charge": 1.18, "centre's_neighbours": [{"atoms": "Si2–Si10", "group": "SiH₃(Si), which leaves", "length_ang": 4.385, "bond_order": 0, "charge": 0.41}, {"atoms": "Si2–O1", "group": "O", "length_ang": 1.584, "bond_order": 1.02, "charge": -1.04, "hydrogen_bonds_accepted": 2}, {"atoms": "Si2–Si3", "group": "SiH₂(Si)", "length_ang": 2.389, "bond_order": 0.88, "charge": 0.11}, {"atoms": "Si2–Si6", "group": "SiH(Si)(Si)", "length_ang": 2.377, "bond_order": 0.87, "charge": -0.07}, {"atoms": "Si2–F11", "group": "F", "length_ang": 1.661, "bond_order": 0.56, "charge": -0.61, "hydrogen_bonds_accepted": 0}]}], "barrier": {"at_25_C_kJ_per_mol": {"ωB97M-V": 48.7, "PBE0-D3(BJ)": 56.8, "r²SCAN-D4": 52.8, "LC-ωPBE-D3(BJ)": 75.2, "ωB97M-V in C-PCM": 41.8}, "range_over_the_methods_kJ_per_mol": 33.4, "that_range_as_percent_of_ωB97M-V's_barrier": 69, "by_ωB97M-V_it_runs": "from the separate reactants to saddle 3", "its_parts_by_ωB97M-V_kJ_per_mol": {"energy_in_a_vacuum": -111.9, "the_continuum": 107.7, "zero_point_energy": -4.5, "thermal_enthalpy": -1.4, "minus_T_times_entropy": 58.8}, "the_same_rise_by_the_structures'_B3LYP-D4_kJ_per_mol": 55.1, "the_same_rise_in_repeats_kJ_per_mol": {"ωB97M-V/def2-QZVPPD": 48.9, "ωB97M-V by Psi4": 48.6}}, "rates": [{"celsius": 25, "barrier_by_ωB97M-V_kJ_per_mol": 48.7, "log10_of_the_rate_per_second_with_1_mol_per_L_of_etchant": {"ωB97M-V": 4.3, "PBE0-D3(BJ)": 2.8, "r²SCAN-D4": 3.5, "LC-ωPBE-D3(BJ)": -0.4, "ωB97M-V in C-PCM": 5.5}, "log10_of_the_dilute_rate_constant_from_the_separate_reactants_by_ωB97M-V_L_per_mol_s": 4.3}, {"celsius": 80, "barrier_by_ωB97M-V_kJ_per_mol": 59.7, "log10_of_the_rate_per_second_with_1_mol_per_L_of_etchant": {"ωB97M-V": 4.0, "PBE0-D3(BJ)": 2.8, "r²SCAN-D4": 3.4, "LC-ωPBE-D3(BJ)": 0.1, "ωB97M-V in C-PCM": 5.0}}], "net_reaction": {"about": "That bond's reaction with the neutral reagent, between separate molecules in the continuum with no explicit water, each at 1 mol/L but for water, which is pure. Against eight measured equilibria, ωB97M-V's net reactions are 28 kJ/mol (109%) too favourable for the four in which HF replaces a borate's OH, and 6 (47%) off on average for the rest. Against the NBS tables (Wagman et al., J. Phys. Chem. Ref. Data 11, Suppl. 2, 1982), ωB97M-V in SMD hydrates a lone HF 14 kJ/mol (43%) too weakly, and a water 4 kJ/mol (16%) too strongly, which by itself makes the side with HF too high.", "smiles": "F + O[Si]12[SiH2][SiH]3[SiH2][SiH]([SiH2][SiH]1[SiH2]3)[SiH2]2 >> O[Si]1(F)[SiH2][SiH]2[SiH2][SiH]([SiH3])[SiH2][SiH]1[SiH2]2", "free_energy_at_25_C_kJ_per_mol": {"ωB97M-V": -105.1, "PBE0-D3(BJ)": -81.9, "r²SCAN-D4": -100.0, "LC-ωPBE-D3(BJ)": -91.3, "CCSD(T)": -94.1, "ωB97M-V in C-PCM": -105.2}, "energy_without_thermal_terms_by_ωB97M-V_kJ_per_mol": -137.9}, "starts_in_the_search": 8783, "series": ["A bond under the dimer of a nine-atom cage cut from Si(100) and capped with H, in which what changes is the centre's groups", "Si–Si bonds of a centre with OH in cages cut from silicon, in which what changes is the site", "Si(OH)–Si under the dimer of a nine-atom cage cut from Si(100) and capped with H with each etchant"], "structures_ang": {"the separate cluster": ["O 1.632 2.404 2.066", "Si 0.720 1.364 1.121", "Si -0.657 0.031 2.483", "Si -0.992 -1.826 1.080", "Si -2.160 -1.159 -0.849", "Si -1.082 0.624 -1.941", "Si 1.153 0.042 -2.372", "Si 1.981 -0.185 -0.182", "Si 1.240 -2.302 0.526", "Si -0.736 2.389 -0.426", "H 2.243 3.008 1.614", "H 0.052 -0.396 3.721", "H -1.915 0.724 2.873", "H -1.702 -2.949 1.753", "H -3.542 -0.747 -0.473", "H -2.273 -2.315 -1.782", "H -1.847 1.025 -3.154", "H 1.828 1.151 -3.103", "H 1.306 -1.205 -3.169", "H 3.453 0.009 -0.069", "H 1.387 -3.340 -0.531", "H 1.971 -2.763 1.740", "H -0.075 3.524 -1.130", "H -1.987 2.892 0.205"], "the reactants' complex": ["O 0.793 -0.058 2.434", "Si 0.562 -0.608 0.886", "Si -0.802 -2.514 0.614", "Si -1.412 -2.310 -1.648", "Si -2.148 -0.081 -1.701", "Si -0.359 1.000 -0.620", "Si 1.257 1.242 -2.312", "Si 2.152 -0.929 -2.376", "Si 0.497 -2.475 -3.012", "Si 2.618 -1.216 -0.092", "F -1.103 1.178 3.483", "O -0.349 3.561 2.752", "O -3.215 0.510 2.101", "O 2.190 2.441 2.258", "H 0.010 0.417 2.887", "H -0.072 -3.780 0.902", "H -2.022 -2.481 1.468", "H -2.438 -3.299 -2.082", "H -2.356 0.428 -3.085", "H -3.430 0.065 -0.959", "H -0.745 2.283 0.026", "H 2.327 2.205 -1.929", "H 0.672 1.689 -3.606", "H 3.349 -1.065 -3.252", "H 1.059 -3.852 -2.929", "H 0.108 -2.236 -4.431", "H 3.707 -0.286 0.320", "H 3.032 -2.602 0.258", "H -0.691 2.668 3.037", "H -0.765 3.722 1.892", "H -2.410 0.786 2.615", "H -3.262 1.128 1.358", "H 1.887 1.516 2.350", "H 1.360 2.950 2.396"], "saddle 1": ["O 0.354 1.971 -1.448", "Si 0.314 0.527 -0.601", "Si 1.674 0.092 1.275", "Si 0.837 -1.990 1.982", "Si -1.481 -1.761 1.691", "Si -1.592 -0.888 -0.488", "Si -1.287 -2.761 -1.878", "Si 1.045 -2.994 -1.753", "Si 1.604 -3.599 0.448", "Si 1.624 -0.754 -2.180", "F -0.875 1.568 0.821", "O -0.456 4.521 -0.539", "O -0.003 3.706 2.037", "O -2.891 3.002 -0.191", "H -0.009 2.786 -1.036", "H 3.119 -0.052 0.925", "H 1.596 1.089 2.380", "H 1.240 -2.378 3.366", "H -2.047 -0.826 2.704", "H -2.194 -3.062 1.842", "H -2.885 -0.191 -0.743", "H -1.686 -2.489 -3.290", "H -2.052 -3.957 -1.425", "H 1.597 -4.004 -2.704", "H 3.085 -3.729 0.575", "H 1.024 -4.934 0.774", "H 3.107 -0.563 -2.114", "H 1.258 -0.513 -3.614", "H 0.108 5.220 -0.901", "H -0.197 4.427 0.410", "H -0.293 2.833 1.661", "H 0.921 3.571 2.296", "H -2.226 2.386 0.197", "H -2.331 3.745 -0.480"], "intermediate 1": ["O -0.516 -0.974 -2.388", "Si 0.449 -0.371 -1.103", "Si 2.779 -0.685 -0.827", "Si 3.156 0.271 1.294", "Si 1.733 2.137 1.265", "Si -0.297 1.194 0.540", "Si -1.163 0.128 2.444", "Si 0.152 -1.814 2.482", "Si 2.371 -1.207 2.942", "Si -0.086 -2.392 0.215", "F 0.798 1.084 -2.179", "O -1.236 2.557 -3.288", "O -3.567 1.738 -1.947", "O -3.201 -0.972 -1.802", "H -0.486 -0.410 -3.178", "H 3.649 0.005 -1.826", "H 3.198 -2.118 -0.813", "H 4.586 0.614 1.554", "H 1.653 2.819 2.589", "H 2.237 3.141 0.282", "H -1.202 2.254 0.010", "H -1.074 0.973 3.669", "H -2.597 -0.246 2.271", "H -0.314 -2.816 3.487", "H 3.234 -2.425 2.967", "H 2.482 -0.576 4.289", "H -1.516 -2.842 0.101", "H 0.712 -3.626 -0.083", "H -0.509 2.049 -2.873", "H -2.048 2.269 -2.814", "H -4.355 1.883 -2.491", "H -3.489 0.754 -1.868", "H -3.295 -1.348 -0.914", "H -2.237 -1.047 -2.007"], "saddle 2": ["O 1.563 0.968 1.807", "Si 0.547 1.670 0.681", "Si -1.631 2.343 1.297", "Si -2.865 1.959 -0.676", "Si -1.242 2.226 -2.358", "Si 0.505 0.874 -1.546", "Si -0.169 -1.346 -1.889", "Si -1.925 -1.781 -0.402", "Si -3.644 -0.248 -0.840", "Si -0.922 -1.295 1.675", "F 1.370 3.097 0.493", "O 2.428 -3.140 1.998", "O 4.127 0.543 0.867", "O 3.608 -1.929 -0.206", "H 1.150 0.126 2.106", "H -1.621 3.816 1.553", "H -2.200 1.686 2.499", "H -3.988 2.933 -0.803", "H -1.741 1.788 -3.691", "H -0.815 3.649 -2.472", "H 1.805 1.186 -2.210", "H -0.477 -1.520 -3.340", "H 0.981 -2.254 -1.594", "H -2.476 -3.143 -0.708", "H -4.237 -0.417 -2.200", "H -4.757 -0.446 0.135", "H -2.116 -1.419 2.604", "H -0.328 -2.681 1.912", "H 2.816 -2.713 1.198", "H 1.486 -2.895 1.974", "H 3.260 0.720 1.301", "H 4.764 0.466 1.594", "H 3.813 -1.021 0.129", "H 2.931 -1.801 -0.889"], "intermediate 2": ["O -0.908 1.512 -0.133", "Si 0.485 1.179 -0.965", "Si 0.166 -0.122 -2.924", "Si 1.568 -1.981 -2.584", "Si 3.328 -1.082 -1.307", "Si 2.155 0.126 0.331", "Si 1.147 -1.434 1.776", "Si -0.484 -2.722 0.673", "Si 0.513 -3.608 -1.261", "Si -2.346 -1.326 0.202", "F 1.016 2.664 -1.407", "O -0.499 2.254 2.534", "O -2.456 4.172 2.662", "O -2.459 3.898 -0.162", "H -1.525 0.689 -0.057", "H -1.256 -0.481 -3.156", "H 0.652 0.670 -4.091", "H 2.032 -2.557 -3.878", "H 4.190 -0.185 -2.127", "H 4.191 -2.144 -0.721", "H 2.999 1.112 1.064", "H 2.241 -2.255 2.374", "H 0.519 -0.680 2.902", "H -0.695 -3.919 1.555", "H 1.548 -4.632 -0.928", "H -0.515 -4.301 -2.093", "H -3.110 -1.622 1.482", "H -3.096 -2.261 -0.731", "H -0.529 1.443 3.066", "H -0.653 1.954 1.610", "H -1.745 3.488 2.738", "H -2.047 4.994 2.974", "H -1.922 3.082 -0.223", "H -2.506 4.073 0.803"], "saddle 3": ["O -1.031 1.328 -0.317", "Si -1.032 0.624 1.155", "Si -2.226 -1.432 1.206", "Si -0.616 -3.012 1.869", "Si 0.786 -1.762 3.284", "Si 1.130 0.183 2.011", "Si 2.543 -0.404 0.223", "Si 1.500 -1.921 -1.243", "Si 0.673 -3.710 0.036", "Si -0.194 -0.747 -2.414", "F -1.785 1.667 2.177", "O -0.690 4.705 -2.550", "O 0.869 3.218 -0.852", "O -2.811 3.171 -1.435", "H 0.208 2.510 -0.645", "H -2.847 -1.756 -0.107", "H -3.309 -1.355 2.228", "H -1.232 -4.185 2.555", "H 0.104 -1.451 4.572", "H 2.053 -2.477 3.596", "H 1.687 1.317 2.803", "H 3.810 -0.947 0.795", "H 2.906 0.838 -0.521", "H 2.597 -2.514 -2.076", "H -0.154 -4.607 -0.822", "H 1.793 -4.542 0.570", "H 0.588 -0.291 -3.625", "H -1.021 -1.869 -2.997", "H -0.665 5.625 -2.247", "H -0.822 0.560 -1.200", "H -0.042 4.228 -1.974", "H 1.638 2.745 -1.203", "H -2.250 2.493 -0.998", "H -2.157 3.770 -1.856"], "the products' complex": ["O -0.845 1.186 -1.689", "Si -1.371 1.458 -0.219", "Si -2.551 -0.324 0.847", "Si -1.474 -0.623 2.920", "Si -0.642 1.521 3.418", "Si 0.263 2.174 1.351", "Si 2.249 0.958 1.089", "Si 1.862 -1.359 1.046", "Si 0.382 -2.048 2.737", "Si 1.071 -2.090 -1.039", "F -2.487 2.689 -0.207", "O -1.820 -0.488 -3.451", "O 1.424 1.748 -2.865", "O 0.561 -0.009 -4.895", "H 1.337 -3.549 -1.165", "H -2.598 -1.587 0.062", "H -3.960 0.090 1.116", "H -2.388 -1.147 3.976", "H -1.748 2.432 3.826", "H 0.359 1.494 4.520", "H 0.553 3.636 1.287", "H 2.950 1.343 -0.170", "H 3.177 1.256 2.218", "H 3.171 -2.045 1.265", "H -0.061 -3.443 2.455", "H 1.106 -2.065 4.040", "H -0.389 -1.877 -1.171", "H 1.762 -1.391 -2.153", "H -1.802 -1.366 -3.043", "H -1.489 0.136 -2.731", "H 0.581 1.557 -2.347", "H 2.141 1.389 -2.323", "H 0.966 0.601 -4.238", "H -0.289 -0.258 -4.469"]}, "run_times": ["search by a learned potential (OrbMol-v2) plus a model of solvation (34 atoms): 907 s on 32 vCPUs (Intel Xeon).", "convergence of saddles, with the descents to their ends, by B3LYP-D4 in C-PCM water, in PySCF, 3 runs (34 atoms): 1,988 to 2,030 s each on 16 vCPUs (AMD EPYC).", "relaxation of the lowest candidates by B3LYP-D4 in C-PCM water, in PySCF, 6 runs (24 to 34 atoms): 134 to 1,073 s each on 16 vCPUs (AMD EPYC, Intel Xeon).", "vibrations by B3LYP-D4 in C-PCM water, in PySCF, 16 runs (24 to 34 atoms): 649 to 1,030 s each on 32 vCPUs (AMD EPYC, Intel Xeon).", "search by a learned potential (OrbMol-v2) plus a model of solvation, 3 runs (10 to 26 atoms): 40 to 572 s each on 16 vCPUs (AMD EPYC, Intel Xeon).", "relaxation of the lowest candidates by B3LYP-D4 in C-PCM water, in PySCF, 2 runs (2 to 10 atoms): 12 to 149 s each on 4 vCPUs (AMD EPYC, Intel Xeon).", "vibrations by B3LYP-D4 in C-PCM water, in PySCF, 2 runs (2 to 10 atoms): 7 to 75 s each on 4 vCPUs (AMD EPYC, Intel Xeon).", "search by a learned potential (OrbMol-v2) plus a model of solvation (2 atoms): 11 s on 4 vCPUs (AMD EPYC).", "def2-TZVPD single points in PySCF, in four functionals in SMD water, and in ωB97M-V also in C-PCM and a vacuum, 8 runs (26 to 34 atoms): 496 to 1,645 s each on 8 vCPUs (AMD EPYC, Intel Xeon).", "ωB97M-V/def2-QZVPPD single point in SMD water, in PySCF, 7 runs (34 atoms): 309 to 472 s each on 32 vCPUs (AMD EPYC, Intel Xeon).", "def2-TZVPD single points in PySCF, in four functionals in SMD water, and in ωB97M-V also in C-PCM and a vacuum, 3 runs (2 to 24 atoms): 11 to 795 s each on 4 vCPUs (AMD EPYC, Intel Xeon).", "ωB97M-V/def2-QZVPPD single point in SMD water, in PySCF (24 atoms): 227 s on 16 vCPUs (Intel Xeon).", "ωB97M-V/def2-QZVPPD single point in SMD water, in PySCF (10 atoms): 50 s on 4 vCPUs (AMD EPYC)."]}